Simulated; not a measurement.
{"formula": "Nb2VFe5B2", "space_group": "P4/mbm", "property": "Bader charges", "method": {"name": "r²SCAN, with Bader's analysis of the density", "program": "our DFT code", "known_error": "In our tests on over 100 crystals, our DFT code's and VASP's mean charges of an element differed by 0.01 e in the median, and by about 0.3 e at most, in perchlorates, where our DFT code's match a calculation with all the electrons."}, "notes": ["Sites are numbered by element in the order of the structure's list, and are given only where an element's atoms differ by 0.05 e or more.", "A Bader charge is not an oxidation state: in a salt it's usually smaller, and in an alloy it also counts how the atoms share the space.", "Our own script averages the atoms' charges, and gives any maximum of the density on a bond between two like atoms of a non-metal or metalloid to those atoms.", "Electrons between the atoms, as in an electride, count as an atom's unless the density has a maximum there.", "The remaining notes are on the crystal's structure and ground state.", "r²SCAN puts the magnetic metals Cr, Fe and Co too low in energy beside many of their compounds, so one that has been made can seem unstable, most of all where that element is among its competing phases.", "r²SCAN can give a metal moments that are too large, or that the real one lacks, and can choose the wrong order."], "caution": "The crystal's structure or ground state is in some doubt; see the notes after the results.", "values": {"mean_charges_e": {"Nb": 1.23, "V": 0.9, "Fe": -0.36, "B": -0.79}, "charges_of_unlike_sites_e": {"Fe1": -0.17, "Fe2": -0.4}, "mean_basin_volumes_Å3": {"Nb": 12.6, "V": 10.0, "Fe": 11.7, "B": 8.4}}, "structure": {"cell": {"a": 8.6, "c": 2.981}, "sites": [["Nb", "4g", 0.176, 0.676, 0], ["V", "2a", 0, 0, 0], ["Fe", "2c", 0, 0.5, 0.5], ["Fe", "8j", 0.0678, 0.2168, 0.5], ["B", "4g", 0.3802, 0.8802, 0]], "relaxed_in": "r²SCAN", "starting_structure": "a calculated one from the Alexandria database"}, "ground_state": {"method": "r²SCAN", "program": "our DFT code", "energy_above_hull_meV_per_atom": 170, "magnetic_order": "ferrimagnetic", "kind_of_order_is_decided_in_this_method": false}, "notes_on_the_results": {"notes": ["The remaining notes are on the crystal's structure and ground state.", "The magnetic order is undecided, since the lowest states are too close to rank with confidence."]}, "run_times": {"this_property": ["Our DFT code, r²SCAN single point with Bader charges (20 atoms, 384 k-points, spin-polarised): 87 s on 16 vCPUs (AMD EPYC)."]}}